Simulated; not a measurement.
{"step": "MoO2Br2* → MoOBr2* + O*", "covered_by": "Mo*, 24 in the cell, or 19.4 a nm²", "face": "tetragonal MoSi₂(112)", "about": "Part of a network of reactions for the thermal atomic layer deposition of MoSi2 on itself. The slab was cut from the crystal at rev-vdW-DF2's lattice (a = 3.215, c = 7.867 Å), and is 8.3 Å thick, with its lowest 57% of atoms held and Si outermost. In rev-vdW-DF2 it had the lowest surface energy of 19 endings of 9 low-index faces that aren't polar, each in its smallest cell, at chemical potentials midway between those of the film's equilibria with its two neighbouring solids. In rev-vdW-DF2's tests of this slab with Cl, CO and an adatom, a finer k-mesh than the energies' moved an energy of adsorption by up to 0.02 eV (1.8%), a wider cell (where the site was the same) by 0.03 eV (2.3%), and more held layers by 0.09 eV (7.4%), where the percentages are of those energies' mean size. Its outer atoms shift off their symmetric places, in patterns that lie within 0.02 eV a cell of one another. The film is taken to be this form of the crystal, though it may grow in another, or be amorphous.", "method": "Plane-wave PAW DFT in our DFT code. rev-vdW-DF2 made the structures and vibrations, from starts that learned potentials proposed, and r²SCAN+rVV10, optB88-vdW and RPBE are single points on those structures. optB88-vdW is close kin to rev-vdW-DF2, so their agreement shows little. RPBE has no dispersion, so it binds large fragments too weakly, to the slab and to each other. A star marks what is adsorbed. Energies are electronic, with no zero-point energy unless they say so. PET-MAD ran with D3 dispersion. The slab is Mo24Si60, with its lowest 48 atoms held, in a cell of 1.24 nm² by 27.5 Å, with a dipole correction. Its k-mesh is 2×2 shifted for structures and 3×3 for energies, which are extrapolated from a Gaussian smearing of 0.2 eV. Each energy had a search for lower electronic states. rev-vdW-DF2's also tested for a magnet, and the other methods have spin only where it found one. In a bond or a structure the slab's atoms are marked (s) and the layer's (l), and z is from the slab's highest atom under the layer alone. Atoms count as bonded within 1.22 times the sum of their covalent radii plus 0.1 Å, and hollows of different stacking aren't told apart. Wavenumbers are with the slab held still, so by the reduced mass the stretch of a bond to one of its atoms is too low, by up to about half where that atom is much the lighter. The layer is held still too, so the stretch of a heavy atom's bond to one of its light atoms can be several times too low. The layer serves as the surface. Its atoms stay near their places in the lowest arrangement found in which all touch the slab, and none of the slab's moves by over about 1.8 Å. Each energy is taken against that layer alone. Whatever the equation names is added to the whole layer. Whether such a layer would form, or last at a process's temperature, isn't tested here. Each reactant and product is at its lowest found, in a cell of its own with the whole layer.", "the_layer_alone_in_rev-vdW-DF2": {"copies_by_their_bonds": {"Mo to 1 Si": 9, "Mo to 2 Mo and 5 Si": 6, "Mo to 1 Mo and 2 Si": 3, "Mo to 1 Mo and 3 Si": 3, "Mo to 2 Si": 3}, "contacts_of_bonding_length_between_copies": {"Mo–Mo": 73}}, "search": "The learned potential PET-MAD began 18 scans and 40 guesses with the bonds half made, and refined the lowest. Another search began from a low pose of MoO2Br2* that DFT had relaxed. DFT tried only the lowest few paths, and a lower one may exist. Moves between sites are taken to be faster than the step.", "known_errors": ["Against 15 barriers of small molecules on Ru, Rh, Ir and NiAl, derived from measurements (three are those of functionals that match molecular beams, one of them RPBE), the mean absolute error was 0.41 eV (46% of the mean size) in rev-vdW-DF2, 0.50 (55%) in r²SCAN+rVV10, 0.35 (39%) in optB88-vdW and 0.16 (18%) in RPBE. On average rev-vdW-DF2 put the 7 from the gas 0.56 eV (77%) too low, the 5 splittings on the surface 0.29 eV (31%) too low and the 3 recombinations 0.28 eV (22%) too high. In rev-vdW-DF2, 29 differences between them of over 0.2 eV (0.87 on average) were 58% off, and 86% had the right sign. So rev-vdW-DF2 missed our pass mark (0.2 eV and 25%, with differences under 50% off and 85% right in sign). RPBE met it. Trends between faces are barely tested. No measured case had a halogen, a precursor or a large ligand, or was on Mo or a silicide.", "In all 26 whole reactions that were checked against tabulated enthalpies (of metal halides, carbonyls and RuO₄), all four methods put the way from the gaseous precursor to the film too far uphill, by a mean 1.6 to 1.9 eV a molecule (47% to 57% of the mean size). Their spread doesn't show this error, and how it's shared among the steps is unknown.", "That check is of clean faces. Among spectators only two values were checked, water's binding among O on Ru and CO's barrier to burning among O on Rh (with 0.44 of a layer, against the measured 0.5), and the mean absolute error was 0.18 eV (20% of the mean size) in rev-vdW-DF2, 0.33 (37%) in r²SCAN+rVV10, 0.18 (21%) in optB88-vdW and 0.27 (30%) in RPBE. These are too few for a pass.", "A lower arrangement may exist. A fragment that is no step's reactant has seldom had such a start.", "Of 161 random states and tops on covered faces, a search twice as long from another seed found one lower by over 0.1 eV for 29 (18%), by 1.12 eV at most, and only a higher one for 25. It found one for 1 of the 2 that had none.", "In 14 random cases with no spin in the narrower cells, VASP's r²SCAN+rVV10 gave the saddles' heights over their two ends within 0.008 eV of this program's on average (1.0% of their mean size), and 0.04 eV at worst."], "outcome": "The top is a saddle that was converged on DFT's forces, with a negative curvature along its mode. DFT relaxations from its two sides gave the structures before and after it. Those could stop at 0.05 eV/Å, so either may be a shelf and no true minimum.", "top_above_the_reactants_eV": {"covered": {"rev-vdW-DF2": 1.1, "r²SCAN+rVV10": 1.25, "optB88-vdW": 1.05, "RPBE": 0.93, "range": "0.32 eV, 30% of their mean size (0.20 eV without RPBE)"}}, "top_above_the_free_molecule_eV": {"covered": {"rev-vdW-DF2": -6.54, "r²SCAN+rVV10": -7.17, "optB88-vdW": -6.46, "RPBE": -4.61, "range": "2.56 eV, 41% of their mean size (0.71 eV without RPBE)", "signs": "agree"}, "clean": {"rev-vdW-DF2": -2.76, "r²SCAN+rVV10": -3.32, "optB88-vdW": -2.74, "RPBE": -1.03}}, "rise_of_the_top_from_the_clean_face_eV": {"rev-vdW-DF2": -3.78, "r²SCAN+rVV10": -3.85, "optB88-vdW": -3.73, "RPBE": -3.58, "range": "0.27 eV, 7% of their mean size (0.12 eV without RPBE)", "signs": "agree"}, "rates": {"about": "By transition-state theory, at kT/h over the highest in free energy of the top and the two sides, with no tunnelling, diffusion or count of equivalent paths. Where two fragments meet, a constant is per site, and is to be multiplied by both coverages. The adsorbate's atoms vibrate harmonically on a rigid slab, with imaginary modes and those under 50 cm⁻¹ raised to that, which understates the entropy of what is loosely bound. They leave out the layer's own vibrations and the entropy of its arrangements. The products apart have no energy here, so no rise to them is counted.", "°C": [200, 300, 400], "forward": {"rev-vdW-DF2_zero_point_change_to_the_top_eV": -0.03, "rev-vdW-DF2_prefactor_over_the_top_at_300_°C_per_s": "7.0e+12", "log10_rate_constant_per_s": {"rev-vdW-DF2": [1.5, 3.5, 4.9], "r²SCAN+rVV10": [-0.2, 2.1, 3.8], "optB88-vdW": [2.0, 3.9, 5.3], "RPBE": [3.2, 4.9, 6.1], "range": [3.4, 2.8, 2.3], "range_without_RPBE": [2.2, 1.8, 1.5]}}, "from_the_gas": {"about": "Of an ideal gas that is trapped at every collision, and then either leaves or takes this step, on 15 sites a nm².", "collisions_per_site_and_s_at_10_Pa": [4800.0, 4300.0, 4000.0], "log10_chance_per_collision": {"rev-vdW-DF2": [0.0, 0.0, 0.0], "r²SCAN+rVV10": [0.0, 0.0, 0.0], "optB88-vdW": [0.0, 0.0, 0.0], "RPBE": [0.0, 0.0, 0.0], "range": [0.0, 0.0, 0.0], "range_without_RPBE": [0.0, 0.0, 0.0]}}}, "in_rev-vdW-DF2": {"apart": {"MoO2Br2*": "Mo to 7 Mo; Br to 2 Mo; Br to 1 Mo; O to 3 Mo; O to 2 Mo"}, "along_the_path": {"before": {"eV_against_the_top_on_the_structures_mesh": -0.39, "parting_Mo1–O5_Å": 2.01, "bonded": "Mo to 5 Mo; Br to 2 Mo; Br to 1 Mo; O to 2 Mo (×2)"}, "top": {"eV_against_the_top_on_the_structures_mesh": 0.0, "parting_Mo1–O5_Å": 2.71, "bonded": "Mo to 5 Mo; Br to 2 Mo; Br to 1 Mo; O to 2 Mo (×2)"}, "after": {"eV_against_the_top_on_the_structures_mesh": -0.86, "parting_Mo1–O5_Å": 4.04, "bonded": "Mo to 8 Mo; Br to 2 Mo; Br to 1 Mo; O to 2 Mo (×2)"}}, "at_the_top": {"bonds_to_the_slab_Å": {"Mo1–Mo(l)": [2.42, 2.77, 2.86, 2.93, 3.05], "Br2–Mo(l)": [2.62, 2.72], "Br3–Mo(l)": [2.54], "O4–Mo(l)": [2.03, 2.11], "O5–Mo(l)": [1.91, 2.04]}, "own_bonds_Å": {"Mo1–Br2": 2.75, "Mo1–Br3": 2.68, "Mo1–O4": 1.96}, "bader_charge_e": -2.17, "bader_charges_e": {"Mo1": 0.9, "Br2": -0.52, "Br3": -0.49, "O4": -1.05, "O5": -1.01}, "work_function_eV": {"the_layer_alone": 4.26, "with_it": 4.53}, "wavenumbers_cm-1": "145i 57 66 87 115 129 136 151 165 188 316 349 429 524 555", "structure_Å": "Mo1 0.00 0.00 3.60; Br2 -0.03 -2.64 4.35; Br3 -2.11 0.13 5.26; O4 1.80 0.77 3.68; O5 -0.38 2.67 3.74; Mo(l) 1.15 2.35 2.44; Mo(l) -0.50 0.68 1.33; Mo(l) -1.48 -2.20 2.10; Mo(l) 2.41 -0.09 1.94; Mo(l) -2.64 -0.01 2.78; Mo(l) 1.15 -3.92 2.39; Mo(l) -1.42 3.24 2.24"}}, "doubts": ["Some of these results are doubtful; see the notes after them."], "notes_on_the_results": {"doubts": ["MoO2Br2* moves an atom of the slab or the layer by 1.02 Å, so it doesn't simply lie on the face as that was cut.", "In rev-vdW-DF2 2 of 4 starts of MoO2Br2* didn't stay as they were. The lowest of those became MoO2* + 2 Br*, 1.20 eV below the given state, which may be short-lived.", "On PET-MAD 81 of 112 starts of MoO2Br2* broke up, so it may split as it lands. Its state is only the lowest that stayed whole."]}, "run_times": ["a search for a fragment's layers with the learned potential PET-MAD (112 atoms): 2,851 s on 16 vCPUs (AMD EPYC).", "anneals by molecular dynamics, and relaxations with a learned potential, and not DFT (108 atoms): 99 s on one shared H100.", "relaxations with a learned potential, and not DFT (108 atoms): 1 s on one shared H100.", "rev-vdW-DF2 relaxation of a slab in our DFT code, 5 runs (108 atoms): 120 to 332 s each on 16 vCPUs (AMD EPYC, Intel Xeon).", "rev-vdW-DF2 single point on a slab in our DFT code, with a search for lower electronic states, 4 runs (108 to 113 atoms): 69 to 616 s each on 16 vCPUs (AMD EPYC, Intel Xeon).", "a search for a fragment's poses with the learned potential PET-MAD (113 atoms): 2,459 s on 16 vCPUs (AMD EPYC).", "a search for a step's saddles with the learned potential PET-MAD, 2 runs (113 atoms): 2,443 to 3,074 s each on 16 vCPUs (AMD EPYC, Intel Xeon).", "rev-vdW-DF2 search for a saddle and its ends in our DFT code, with the learned potential PET-MAD choosing the steps, 3 runs (113 atoms): 4,233 to 13,967 s each on 16 vCPUs (AMD EPYC, Intel Xeon).", "r²SCAN+rVV10 single point on a slab in our DFT code, with a search for lower electronic states, 2 runs (108 to 113 atoms): 256 to 388 s each on 16 vCPUs (AMD EPYC, Intel Xeon).", "optB88-vdW single point on a slab in our DFT code, with a search for lower electronic states, 2 runs (108 to 113 atoms): 86 to 135 s each on 16 vCPUs (Intel Xeon).", "RPBE single point on a slab in our DFT code, with a search for lower electronic states, 2 runs (108 to 113 atoms): 63 to 173 s each on 16 vCPUs (Intel Xeon).", "rev-vdW-DF2 relaxation of a held top in our DFT code, with the learned potential PET-MAD choosing the steps (113 atoms): 309 s on 16 vCPUs (Intel Xeon).", "rev-vdW-DF2 force constants of an adsorbate by finite differences in our DFT code (113 atoms): 1,021 s on 16 vCPUs (AMD EPYC)."]}